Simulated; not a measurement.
{"formula": "C12H16CdN2O10", "space_group": "P-1", "property": "relaxed structure and formation energy", "method": {"name": "r²SCAN+rVV10", "program": "dft", "known_error": "On molecular and organic crystals with hydrogen in our tests, none with a Hubbard U, it put 14 formation energies 0.1 eV per atom below their measured enthalpies, and made volumes 5% too small, on average. Its competing phases and elements may have used any of our builds. Put on one zero, their energies agreed within 0.13 meV per atom in nine of ten, but about one magnetic run in fifty ended in another state."}, "notes": ["The hull is built from a list of measured and predicted phases of these elements, in the same method. Most of those were relaxed by a learned potential and then loosely by DFT, which in a few left the potential's cell as it was.", "The formation energy leaves out zero-point energy, which matters with so much hydrogen.", "The cohesive energy is relative to free atoms, and not to free molecules.", "An organic compound can lie far above the hull and still keep, since its bonds change only over high barriers.", "The groups are judged by their atoms' distances, and leave out bonds to metals.", "A label such as H1 counts that element's sites, in the structure's order.", "The formation energy is relative to N₂ molecules, H₂ molecules, hcp Cd, graphite and O₂ molecules.", "Our list of phases has no other structure of this formula, so none was compared.", "In a crystal of molecules, the gap in r²SCAN+rVV10 was typically 35 to 45% narrower than by G₀W₀ in our tests."], "values": {"formation_energy_eV_per_atom": -0.627, "energy_above_hull_meV_per_atom": 151, "cohesive_energy_eV_per_atom": 4.76, "band_gap_eV": 3.19, "gap_is_direct": false, "least_direct_gap_eV": 3.3, "density_g_per_cm3": 2.11, "volume_Å3_per_atom": 8.84, "magnetic_order": "none", "covalent_groups_of_non_metals_per_formula_unit": {"C6H4NO3": 2, "H2O": 4}, "dimensions_of_bonding": 0, "is_polar": false, "nearest_neighbours_Å": {"H–O": 0.97, "H–C": 1.08, "C–O": 1.25, "N–C": 1.33, "C–C": 1.39, "N–Cd": 2.29}, "neighbours": {"N": "2 C at 1.33 Å (119° apart) and 1 Cd at 2.29 Å", "H1, H3 and H6": "1 C at 1.08 to 1.09 Å", "H2, H4, H7 and H8": "1 O at 0.98 to 1.00 Å, facing 1 O at 1.65 to 1.74 Å (O–H···O 162 to 171°)", "H5": "1 O at 0.97 Å, facing 1 O at 1.97 Å (O–H···O 158°)", "Cd": "2 N at 2.29 Å and 4 O (2 at 2.31 and 2 at 2.34 Å) [CdN₂O₄ octahedron, angles 85 to 95°]", "C1": "3 C (2 at 1.39 and 1 at 1.51 Å)", "C2 and C5": "1 H at 1.08 Å, 1 N at 1.33 Å and 1 C at 1.39 Å (N–C–C 122°)", "C3": "1 H at 1.09 Å and 2 C at 1.39 Å (C–C–C 118°)", "C4": "2 O at 1.25 and 1.27 Å (124° apart) and 1 C at 1.51 Å", "C6": "1 O at 1.35 Å and 2 C at 1.39 Å", "O1 and O4": "1 C at 1.25 to 1.27 Å", "O2 and O3": "2 H at 0.97 to 0.99 Å (108 to 110° apart) and 1 Cd at 2.31 to 2.34 Å", "O5": "1 H at 1.00 Å and 1 C at 1.35 Å"}, "lowest_mixture_of_other_formulas": [{"formula": "(NH4)2CO3·H2O", "space_group": "Pnma", "share_of_atoms": 0.415, "formation_energy_eV_per_atom": -0.855, "structure_is_from": "OQMD"}, {"formula": "C", "share_of_atoms": 0.244}, {"formula": "H2O", "space_group": "R-3", "share_of_atoms": 0.22, "formation_energy_eV_per_atom": -1.067, "structure_is_from": "the Materials Project"}, {"formula": "CdCO3", "space_group": "R-3c", "share_of_atoms": 0.122, "formation_energy_eV_per_atom": -1.547, "structure_is_from": "the Materials Project"}], "energy_above_that_mixture_meV_per_atom": 151}, "measured": ["Measured at an unlisted temperature: a = 7.219 Å, b = 7.251 Å, c = 8.926 Å, α = 70.38°, β = 68.15° and γ = 65.72° (Jiang and Feng, Acta Crystallographica E, 2008; COD 2220044). The relaxed volume is 6.1% smaller. In the measured cell, the relaxed fractional coordinates put the farthest atom 0.36 Å from its measured place.", "Measured: volume 9.41 Å³/atom (296 K, diffraction)."], "structure": {"cell": {"a": 7.212, "b": 7.074, "c": 8.828, "alpha": 72.55, "beta": 66.47, "gamma": 62.5}, "sites": [["N", "2i", 0.0575, 0.8606, 0.2548], ["H", "2i", 0.1655, 0.6597, 0.6815], ["H", "2i", 0.2291, 0.2318, 1.0092], ["H", "2i", 0.2535, 0.1378, 0.6204], ["H", "2i", 0.2616, 0.5534, 1.0028], ["H", "2i", 0.3096, 0.2206, 0.8167], ["H", "2i", 0.3727, 0.8541, 0.1499], ["H", "2i", 0.3964, 0.6681, 0.8373], ["H", "2i", 0.5184, 0.7117, 0.518], ["Cd", "1a", 0, 0, 0], ["C", "2i", 0.0612, 0.2539, 0.4526], ["C", "2i", 0.0966, 0.1762, 0.6075], ["C", "2i", 0.1377, 0.7138, 0.5607], ["C", "2i", 0.2365, 0.3037, 0.3029], ["C", "2i", 0.2514, 0.823, 0.2647], ["C", "2i", 0.297, 0.7537, 0.4161], ["O", "2i", 0.2074, 0.3544, 0.1628], ["O", "2i", 0.2622, 0.1446, 0.9266], ["O", "2i", 0.2487, 0.6734, 0.9106], ["O", "2i", 0.4014, 0.2956, 0.3276], ["O", "2i", 0.4969, 0.7287, 0.4091]], "relaxed_in": "r²SCAN+rVV10", "before_relaxation": {"source": "a measured one from the Crystallography Open Database", "space_group": "P-1", "cell": {"a": 7.219, "b": 7.251, "c": 8.926, "alpha": 70.38, "beta": 68.15, "gamma": 65.72}, "sites": [["N", "2i", 0.0541, 0.8703, 0.2569], ["H", "2i", 0.169, 0.6598, 0.6646], ["H", "2i", 0.213, 0.251, 0.991], ["H", "2i", 0.228, 0.1483, 0.6138], ["H", "2i", 0.262, 0.598, 0.994], ["H", "2i", 0.291, 0.23, 0.837], ["H", "2i", 0.3493, 0.8617, 0.174], ["H", "2i", 0.381, 0.689, 0.865], ["H", "2i", 0.498, 0.715, 0.509], ["Cd", "1a", 0, 0, 0], ["C", "2i", 0.056, 0.2568, 0.4514], ["C", "2i", 0.0945, 0.174, 0.6055], ["C", "2i", 0.1405, 0.7115, 0.5622], ["C", "2i", 0.2273, 0.3123, 0.3012], ["C", "2i", 0.2451, 0.8345, 0.2696], ["C", "2i", 0.2939, 0.7585, 0.4198], ["O", "2i", 0.1901, 0.3709, 0.1643], ["O", "2i", 0.2316, 0.1832, 0.9279], ["O", "2i", 0.2595, 0.7074, 0.9248], ["O", "2i", 0.3938, 0.299, 0.3246], ["O", "2i", 0.4934, 0.7325, 0.4133]]}}, "notes_on_the_results": {"notes": ["DFT reaches this structure both by itself and after a learned potential has taken the relaxation's first steps. No distortion of lower symmetry was looked for, except any that an order of spins or orbitals brings, so the crystal may be unstable against one.", "Its volume ends 6% smaller than in the measured structure from which it began. The calculation leaves out thermal and zero-point expansion.", "The strongest bonds, judged by their lengths, form separate CdC₁₂O₁₀N₂H₁₆ groups, and the shortest contact between those is H–O at 1.65 Å. Between atoms other than H it is O–O at 2.61 Å.", "No moments survive from a start with parallel spins.", "The band gap is indirect, from the zone-boundary point k = (0.5, 0.5, 0) to the zone-boundary point k = (0, 0, 0.5). The least direct gap lies at a point near k = (0.14, 0.28, −0.13). Here k is in the reciprocal axes of the conventional cell."]}, "run_times": {"relaxation_and_ground_state": ["The learned potential PET-MAD, first guess at the structure, which DFT may not use (41 atoms): 24 s on 4 vCPUs (Intel Xeon).", "r²SCAN+rVV10 single point, 2 runs (41 atoms, 36 k-points, spin-polarised): 19 to 24 s each on 16 vCPUs (Intel Xeon).", "r²SCAN+rVV10 relaxation, 5 runs (41 atoms): from 14 s (36 k-points, 2 steps) to 40 s (36 k-points, 13 steps) on 16 vCPUs (Intel Xeon), summing to 2.0 min.", "r²SCAN+rVV10 single point with band energies, 2 runs (41 atoms, 36 k-points): 20 s (bands at 44 k-points) and 39 s (bands at 131 k-points) on 16 vCPUs (Intel Xeon).", "Together these used 61 vCPU-minutes."]}}